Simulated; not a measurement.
{"formula": "GeAs", "space_group": "C2/m", "property": "dielectric response", "method": {"name": "r²SCAN perturbation theory for the field, and r²SCAN+rVV10 finite displacements for the vibrations, at 0 K", "program": "dft", "known_error": "In our tests against measurements, in r²SCAN, electronic permittivities of main-group and closed-shell compounds were typically 4% too high (65 crystals), and static ones under 20 were 4% off (85, mostly measured at room temperature)."}, "notes": ["In our tests on crystals that have gaps under 1.5 eV and no Pb or Bi, the electronic permittivity was up to 40% off.", "The indices and the reflectance, at normal incidence, hold well below the gap and above the vibrations, and the polarisability is by Clausius and Mossotti's relation. A single permittivity is a mean over directions, and the single index and the reflectance follow from the mean electronic permittivity. The principal indices are listed lowest first, and the birefringence is their spread.", "Tensors have x along a and y in the plane of a and b, and a Born tensor is that of the atom at its site's listed position, with a row for each direction of the field. An element's sites are numbered in the structure's order.", "The listed frequencies are harmonic, at Γ and transverse, with each degenerate set given once. Stability away from Γ wasn't calculated."], "caution": "Some of these results are doubtful; see the notes after them.", "structure": {"cell": {"a": 15.964, "b": 3.783, "c": 9.617, "beta": 102.86}, "sites": [["Ge", "4i", 0.0678, 0, 0.0901], ["Ge", "4i", 0.2576, 0, 0.7117], ["Ge", "4i", 0.3713, 0, 0.578], ["As", "4i", 0.034, 0, 0.3301], ["As", "4i", 0.3426, 0, 0.3171], ["As", "4i", 0.3433, 0, 0.9561]], "relaxed_in": "r²SCAN+rVV10", "starting_structure": "a calculated one from the Materials Project"}, "values": {"static_permittivity": 13.9, "electronic_permittivity": 13.1, "ionic_permittivity": 0.82, "refractive_index": 3.62, "principal_refractive_indices": [3.466, 3.69, 3.694], "birefringence": 0.228, "reflectance_below_the_gap": 0.321, "electronic_polarisability_Å3_per_formula_unit": 9.02, "static_permittivity_tensor": [[13.1, 0, 1.2], [0, 14.6, 0], [1.2, 0, 14.1]], "electronic_permittivity_tensor": [[12.6, 0, 0.8], [0, 13.6, 0], [0.8, 0, 13.1]], "born_charges_e": [{"site": "Ge1", "mean": 1.05, "tensor": [[0.65, 0, 0.65], [0, 1.29, 0], [0.75, 0, 1.2]]}, {"site": "Ge2", "mean": 1.06, "tensor": [[0.72, 0, 0.54], [0, 1.51, 0], [0.45, 0, 0.94]]}, {"site": "Ge3", "mean": 1.03, "tensor": [[0.36, 0, 0.22], [0, 1.58, 0], [0.23, 0, 1.17]]}, {"site": "As1", "mean": -1.14, "tensor": [[-0.53, 0, -0.36], [0, -1.7, 0], [-0.13, 0, -1.2]]}, {"site": "As2", "mean": -0.8, "tensor": [[-0.34, 0, -0.65], [0, -1.37, 0], [-0.59, 0, -0.7]]}, {"site": "As3", "mean": -1.19, "tensor": [[-0.86, 0, -0.4], [0, -1.31, 0], [-0.7, 0, -1.4]]}], "infrared_active_frequencies_cm-1": [57, 77, 93, 129, 139, 167, 200, 227, 241, 248, 256, 261, 270, 275, 302], "permittivity_that_each_adds": [0.06, 0.0, 0.0, 0.09, 0.03, 0.01, 0.12, 0.03, 0.0, 0.05, 0.26, 0.09, 0.02, 0.02, 0.02], "other_optical_frequencies_cm-1": [55, 60, 75, 77, 88, 95, 106, 147, 176, 221, 243, 252, 257, 257, 274, 277, 286, 310], "highest_polar_longitudinal_frequency_cm-1": 302}, "measured": ["Measured: highest zone-centre phonon 308 cm⁻¹ (single crystal, polarized Raman)."], "ground_state": {"method": "r²SCAN+rVV10", "program": "dft", "energy_above_hull_meV_per_atom": 0, "magnetic_order": "none"}, "notes_on_the_results": {"notes": ["Light that passes straight through the layers has indices of 3.690 and 3.692, which differ by 0.002. The least direct gap is only 0.65 eV in r²SCAN, whose gaps are usually too narrow, so the electronic permittivity and the figures that follow from it may be too large. In our tests r²SCAN's ε∞ was 7% above measurement in GaAs, but 29% in Cu₂O, whose band edge has d states.", "For a field straight across the layers the static permittivity is 12.3. Of the 0.82 that the ions add to the mean permittivity, 0.26 comes from the vibration at 256 cm⁻¹ (kinetic energy 51% Ge and 49% As), 0.12 from that at 200 cm⁻¹ (75% As and 25% Ge) and 0.09 from that at 129 cm⁻¹ (67% Ge and 33% As). The polar vibrations' mean frequency, weighted by what each adds and taken over inverse squares, is 146 cm⁻¹.", "The lowest optical vibration's kinetic energy is 53% Ge and 47% As, and the highest one's 82% Ge and 18% As.", "The structure's symmetry forbids piezoelectricity.", "The remaining notes are on the crystal's structure and ground state.", "At its size, the gap in r²SCAN+rVV10 is typically 20 to 40% too narrow, by our tests, and can be under half the real one."]}, "run_times": {"this_property": ["r²SCAN+rVV10 finite-difference Γ-point phonons with their ground state (12 atoms, 144 k-points): 3.3 min on 16 vCPUs (AMD EPYC).", "r²SCAN DFPT permittivity and Born charges with their ground state (12 atoms, 144 k-points, further k-points of its own for the field's response): 1.8 min on 16 vCPUs (AMD EPYC).", "Together these used 82 vCPU-minutes."]}}